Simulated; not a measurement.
{"formula": "Ca2FePdO6", "space_group": "P2_1/c", "property": "Bader charges", "method": {"name": "r²SCAN+U (U = 2.5 eV on Fe), with Bader's analysis of the density", "program": "our DFT code", "known_error": "In our tests on over 100 crystals, our DFT code's and VASP's mean charges of an element differed by 0.01 e in the median, and by about 0.3 e at most, in perchlorates, where our DFT code's match a calculation with all the electrons."}, "notes": ["A Bader charge is not an oxidation state: in a salt it's usually smaller, and in an alloy it also counts how the atoms share the space.", "Our own script averages the atoms' charges, and gives any maximum of the density on a bond between two like atoms of a non-metal or metalloid to those atoms.", "Electrons between the atoms, as in an electride, count as an atom's unless the density has a maximum there.", "The remaining notes are on the crystal's structure and ground state.", "r²SCAN+U can choose the wrong magnetic order, or give one to a crystal that really has none."], "caution": "The crystal's structure or ground state is in some doubt; see the notes after the results.", "values": {"mean_charges_e": {"Ca": 1.61, "Fe": 1.94, "Pd": 1.5, "O": -1.11}, "mean_basin_volumes_Å3": {"Ca": 11.1, "Fe": 7.0, "Pd": 10.7, "O": 12.0}}, "structure": {"cell": {"a": 5.371, "b": 5.525, "c": 9.199, "beta": 125.04}, "sites": [["Ca", "4e", 0.2646, 0.0575, 0.7508], ["Fe", "2a", 0, 0, 0], ["Pd", "2d", 0.5, 0, 0.5], ["O", "4e", 0.1532, 0.0265, 0.2451], ["O", "4e", 0.2443, 0.7057, 0.0467], ["O", "4e", 0.343, 0.1997, 0.0448]], "relaxed_in": "r²SCAN+U (U = 2.5 eV on Fe)", "starting_structure": "a calculated one from the Alexandria database"}, "ground_state": {"method": "r²SCAN+U", "program": "our DFT code", "energy_above_hull_meV_per_atom": 42, "magnetic_order": "antiferromagnetic"}, "notes_on_the_results": {"notes": ["The remaining notes are on the crystal's structure and ground state.", "The crystal comes out as a metal with its U, which suits insulators: a U favours moments, and an order of charges or orbitals that would open a gap can be missed."]}, "run_times": {"this_property": ["Our DFT code, r²SCAN+U single point with Bader charges (40 atoms, 224 k-points, spin-polarised): 2.2 min on 16 vCPUs (AMD EPYC)."]}}